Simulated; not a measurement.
{"material": "amorphous TiO₂", "defect": "Y in place of Ti", "method": "These results are calculated by density functional theory, in the hybrid HSE06 unless a key names another functional. The film is modelled by 6 periodic cells, with no surface, which were chosen from 8 for a low energy and a wide gap. First the learned potential PET-MAD-S 1.6 quenched them from the melt at about 50 K/ps, with springs to keep hot anions from pairing. r²SCAN then aged each by keeping whichever of over 100 local disturbances lowered it, and r²SCAN+rVV10 relaxed it to zero stress. Plain r²SCAN then relaxed its atoms once more. Each site is a random Ti atom of a cell. The film only relaxes about the defect, and isn't melted or annealed with it, so an impurity that was there during growth may be bonded otherwise. Our plane-wave PAW DFT code relaxed each charge at fixed volume and spin, first in r²SCAN (500 eV) from distorted starts and from the neighbouring charges' structures, and then in HSE06 (450 eV) from the best of those, at Γ. Spin–orbit coupling and zero-point motion are left out. Charged cells have Kumagai and Oba's correction, and vertical levels that of Gake et al., both in our own code, with the film's dielectric constants from perturbation theory in r²SCAN, at Γ in one to three of its cells.", "known_error": "In our tests, mostly on vacancies, H and main-group guests in oxides and nitrides, a site's thermodynamic level in HSE06 moved by 0.05 eV in VASP at the same structures (root mean square), by 0.2 in a cell four times as large, and by 0.2 with 60% more starts, which moved a mean of six sites by 0.1. Most hardly moved, and a few by 1 eV or more. Those starts moved HSE06's vertical levels by 0.4 eV, and formation energies in both HSE06 and r²SCAN by 0.2, apart from two sites in Si₃N₄. Where we compared them, HSE06's gaps of such cells lay from about 1.5 eV under measured ones (SiO₂ and AlN) to about 1 over (Nb₂O₅), so whether a level near an edge is in a real film's gap isn't settled.", "check_against_measurements": "In HSE06, eleven vertical levels in amorphous oxides were 0.9 eV from measured absorption, photoemission and detrapping energies (root mean square), which misses our bar of 0.6, though an absorption also has the attraction that these leave out. The error in a change was 1.2 eV, against 2.1 for predicting none. HSE06's thermodynamic levels in two silicate glasses failed against redox potentials in melts: under 80% of pairs were in order, and changes were worse than predicting none. A melt compensates each charge and these cells don't, and the errors follow the defect's charge, by about 1 eV for each unit.", "definitions": "A level is the Fermi level at which two relaxed charges are equal in energy, whatever barrier lies between them. A vertical level keeps the atoms of its first charge, and has no attraction between electron and hole. Each method's edges are its own highest filled and lowest empty levels of the same cell with nothing added. They can be tail states, and they and the film's own traps can lie on the miscoordinated atoms that a fast quench leaves. U is the level at which a charge gains an electron less that at which it loses one. It is given only at sites where every carrier is on or beside the defect, and the spin on the Y changes in both steps with no bond between anions made or broken, so its mean needn't be the difference of the mean levels. A carrier counts as spread if under about half of it lies in a sphere of 15 atoms' volume. So small a cell can't hold a shallow, hydrogen-like state. A state with no unpaired electron is spin-restricted. Each method has its own state of each charge, which is the lowest that it found, except that one with a spread carrier has to be 0.7 eV lower to count, and one with a carrier trapped elsewhere 0.5 eV. Charges that weren't tried can be lower, as the film itself can trap further carriers. A bond is any contact within 0.45 Å of the covalent radii's sum that no third atom bridges at over 80°. Formation energies have the Fermi level at the method's own valence edge, and exchange atoms with hcp Y and ω-Ti. They leave out what the glass itself gained, where undoing the defect shows a gain. If the Y held all the change, its formal valence would be the charge plus 4. An atom's spin or share is that in its Voronoi cell.", "charges_tried": ["0", "−1"], "site": "6 of 6", "place_angstrom": [7.84, 5.87, 4.22], "bonds_of_the_Ti_that_was_there_in_r2scan": "O at 1.76, O at 1.88, O at 1.91, O at 2.04, O at 2.10, O at 2.22 Å", "the_host_cells_atoms_by_number_of_bonds_in_r2scan": {"O": {"2": 15, "3": 45, "4": 12}, "Ti": {"5": 8, "6": 23, "7": 5}}, "structure_before_relaxing_made_from_the_r2scan_host": {"lattice_angstrom": [[10.582, -0.169, -0.152], [-0.168, 10.951, 0.12], [-0.153, 0.122, 10.548]], "positions_angstrom": {"O1": [-0.01, 3.15, 8.22], "O2": [9.37, 5.27, 8.88], "O3": [4.66, -0.02, 1.69], "O4": [3.52, 3.83, 6.7], "O5": [1.16, 2.45, 2.52], "O6": [7.96, 3.39, 7.78], "O7": [9.93, 7.89, 6.51], "O8": [0.43, 7.26, 8.75], "O9": [1.83, 9.92, 9.15], "O10": [1.32, 9.81, 6.56], "O11": [4.61, 10.17, 10.16], "O12": [5.74, 5.97, 4.16], "O13": [5.62, 3.78, 8.56], "O14": [8.03, 3.57, 0.27], "O15": [0.67, 0.61, 4.63], "O16": [9.16, 1.46, 3.09], "O17": [7.42, 1.65, 5.21], "O18": [1.47, 5.74, 0.22], "O19": [4.72, 2.76, 0.78], "O20": [10.18, -0.33, 0.87], "O21": [1.76, 2.77, 5.14], "O22": [5.36, 8.09, 8.54], "O23": [0.26, 4.29, 3.61], "O24": [9.64, 9.71, 8.53], "O25": [5.68, 10.99, 4.35], "O26": [4.63, 3.5, 3.89], "O27": [6.1, 4.71, 1.46], "O28": [6.47, 1.17, 0.17], "O29": [2.71, 4.11, 1.88], "O30": [10.23, 8.82, 3.35], "O31": [8.55, 1.42, 9.38], "O32": [7.33, 10.29, 2.22], "O33": [3.77, 10.02, 7.43], "O34": [6.11, 7.77, 0.71], "O35": [7.59, 6.44, 2.45], "O36": [2.42, 8.8, 2.45], "O37": [0.41, 1.0, 9.59], "O38": [1.6, 11.02, 2.26], "O39": [7.51, 7.66, 5.13], "O40": [1.88, 4.78, 8.23], "O41": [8.64, 7.13, 0.03], "O42": [3.81, 5.35, 9.89], "O43": [2.73, 7.62, 7.74], "O44": [9.64, 6.5, 4.27], "O45": [8.19, 5.31, 6.35], "O46": [0.36, 5.3, 6.32], "O47": [4.0, 1.53, 8.75], "O48": [7.36, 9.68, 10.12], "O49": [9.75, 5.23, 1.09], "O50": [1.84, 1.57, 7.21], "O51": [6.51, 9.68, 6.74], "O52": [2.88, 5.04, 4.55], "O53": [3.11, 10.13, 4.9], "O54": [6.7, 5.86, 9.69], "O55": [5.56, 5.92, 6.8], "O56": [6.58, 1.99, 2.82], "O57": [8.51, 10.13, 4.84], "O58": [3.34, 1.38, 3.77], "O59": [4.65, 8.32, 5.73], "O60": [1.79, 7.45, 5.09], "O61": [7.66, 7.31, 7.89], "O62": [5.93, 3.48, 5.94], "O63": [0.57, 8.12, 0.8], "O64": [5.29, 8.68, 2.81], "O65": [2.96, 7.82, 10.3], "O66": [0.15, 3.09, 0.41], "O67": [2.66, 1.29, 0.13], "O68": [7.97, 4.11, 4.16], "O69": [9.87, 2.75, 5.64], "O70": [4.68, 1.25, 6.09], "O71": [1.31, 6.26, 2.64], "O72": [4.0, 6.35, 1.9], "Ti73": [6.78, 5.05, 8.0], "Ti74": [7.83, 5.43, 0.76], "Ti75": [2.17, 0.76, 5.47], "Ti76": [6.95, 7.91, 9.56], "Ti77": [10.16, 6.58, 10.28], "Ti78": [2.37, 7.3, 1.41], "Ti79": [5.65, 1.98, 4.56], "Ti80": [6.58, 2.72, 1.18], "Ti81": [0.74, 4.36, 1.75], "Ti82": [4.63, 4.91, 5.28], "Ti83": [11.09, 9.3, 1.92], "Ti84": [0.95, 1.36, 0.87], "Ti85": [4.27, 4.63, 0.94], "Ti86": [-0.04, 2.32, 4.13], "Ti87": [3.79, 9.01, 8.99], "Ti88": [0.86, 6.01, 4.39], "Ti89": [5.02, 10.27, 5.98], "Ti90": [7.78, 0.33, 3.63], "Ti91": [4.69, 2.73, 7.41], "Ti92": [8.13, 3.26, 5.85], "Ti93": [9.2, 3.14, 9.23], "Ti94": [3.24, 10.59, 3.04], "Ti95": [9.7, 6.07, 7.18], "Ti96": [6.29, 7.83, 6.63], "Ti97": [2.78, 3.29, 3.62], "Ti98": [9.21, 8.47, 4.88], "Ti99": [4.68, 1.02, -0.04], "Ti100": [2.35, 6.23, 9.11], "Ti101": [1.21, 3.59, 6.98], "Ti102": [0.48, 9.05, 8.02], "Ti103": [9.09, -0.21, 9.76], "Ti104": [2.06, 0.79, 8.9], "Ti105": [2.75, 8.54, 6.1], "Ti106": [5.65, 6.99, 2.47], "Ti107": [5.99, 9.63, 1.24], "Y108": [7.84, 5.87, 4.22]}}, "gap_in_hse06_ev": 4.19, "gap_in_r2scan_ev": 2.93, "levels": [{"charges": "0/−1", "above_valence_edge_in_hse06_ev": 1.1, "below_conduction_edge_in_hse06_ev": 3.09, "above_valence_edge_in_r2scan_ev": 0.31, "notes_on_hse06": ["Here the spin changes on the atoms beside the Y, and hardly on the Y itself."]}], "vertical_levels": [{"from_charge": "0", "to_charge": "−1", "above_valence_edge_in_hse06_ev": 2.56, "below_conduction_edge_in_hse06_ev": 1.62}], "states_in_hse06": [{"charge": "0", "unpaired_electrons": 1, "carriers": "on or beside the defect", "lowest_of_the_charges_tried_at_fermi_levels": "below 1.10 eV", "formation_energy_in_r2scan_ev": 1.84, "bonds_of_the_added_Y": "O at 2.21, O at 2.23, O at 2.25, O at 2.27, O at 2.29, O at 2.29, O at 2.50 Å", "atoms_with_most_spin": [{"atom": "O68", "spin": 0.85, "from_the_added_atom_angstrom": 2.3, "bonds": "Ti at 2.10, Ti at 2.20, Y at 2.27 Å"}], "other_minima": [{"uncorrected_energy_over_this_in_hse06_ev": -0.24, "unpaired_electrons": 1, "carriers": "some trapped elsewhere in the film"}, {"uncorrected_energy_over_this_in_hse06_ev": 0.35, "unpaired_electrons": 1}], "unpaired_electrons_tried_in_either_method": [1], "starts": {"HSE06": 4, "r²SCAN": 9}, "largest_force_ev_per_angstrom": 0.03, "relaxed_positions_of_atoms_that_moved_over_0.15_angstrom": {"O1": [0.03, 3.24, 8.4], "O3": [4.59, 0.12, 1.74], "O4": [3.84, 3.77, 6.5], "O11": [4.46, 10.24, 10.14], "O12": [5.45, 6.21, 4.05], "O13": [5.72, 3.88, 8.42], "O16": [9.23, 1.31, 3.07], "O17": [7.54, 1.58, 5.25], "O26": [4.63, 3.63, 3.75], "O28": [6.4, 1.01, 0.3], "O34": [6.04, 8.02, 0.7], "O35": [7.38, 6.5, 2.28], "O36": [2.41, 8.64, 2.4], "O38": [1.72, 10.9, 2.37], "O40": [2.01, 4.77, 8.06], "O45": [8.3, 5.19, 6.43], "O47": [3.86, 1.64, 8.83], "O55": [5.72, 5.95, 6.71], "O58": [3.5, 1.59, 4.17], "O62": [6.35, 3.76, 5.36], "O64": [4.98, 8.87, 2.73], "O66": [0.12, 3.03, 0.54], "O68": [8.66, 3.64, 4.06], "O69": [9.97, 2.66, 5.87], "O70": [5.21, 1.4, 6.34], "Ti73": [6.93, 5.2, 8.0], "Ti78": [2.29, 7.18, 1.26], "Ti84": [0.97, 1.29, 1.04], "Ti86": [-0.18, 2.46, 4.17], "Ti89": [5.13, 10.39, 6.08], "Ti91": [4.7, 2.71, 7.57], "Ti92": [8.16, 3.07, 6.02], "Ti94": [3.39, 10.13, 3.0], "Ti101": [1.06, 3.5, 7.0], "Ti106": [5.53, 7.18, 2.42], "Ti107": [6.01, 9.88, 1.18], "Y108": [7.61, 5.64, 4.3]}}, {"charge": "−1", "unpaired_electrons": 0, "lowest_of_the_charges_tried_at_fermi_levels": "above 1.10 eV", "formation_energy_in_r2scan_ev": 2.15, "correction_included_in_hse06_ev": -0.09, "bonds_of_the_added_Y": "O at 2.16, O at 2.20, O at 2.21, O at 2.25, O at 2.30, O at 2.30 Å", "unpaired_electrons_tried_in_either_method": [0], "starts": {"HSE06": 1, "r²SCAN": 7}, "largest_force_ev_per_angstrom": 0.016, "relaxed_positions_of_atoms_that_moved_over_0.15_angstrom": {"O1": [0.05, 3.23, 8.33], "O4": [3.57, 3.75, 6.58], "O11": [4.52, 10.25, 10.06], "O12": [5.52, 6.08, 4.05], "O13": [5.65, 3.9, 8.43], "O17": [7.31, 1.44, 5.23], "O20": [10.3, -0.36, 0.96], "O21": [1.55, 2.85, 5.16], "O25": [5.41, 10.94, 4.25], "O26": [4.59, 3.59, 3.76], "O30": [10.38, 8.87, 3.44], "O34": [6.05, 7.98, 0.68], "O35": [7.42, 6.5, 2.26], "O38": [1.83, 10.94, 2.33], "O45": [8.26, 5.21, 6.46], "O58": [3.41, 1.55, 4.06], "O62": [5.99, 3.51, 5.7], "O64": [5.05, 8.84, 2.75], "O68": [8.57, 3.61, 4.3], "O69": [9.84, 2.29, 5.91], "O70": [4.92, 1.25, 6.22], "Ti75": [2.03, 0.77, 5.41], "Ti79": [5.44, 1.98, 4.46], "Ti83": [11.23, 9.31, 2.02], "Ti84": [1.07, 1.29, 1.04], "Ti86": [-0.3, 2.57, 4.24], "Ti92": [8.15, 2.93, 5.94], "Ti94": [3.61, 10.2, 3.06], "Ti106": [5.59, 7.14, 2.43], "Ti107": [6.06, 9.86, 1.1], "Y108": [7.77, 5.62, 4.25]}}]}